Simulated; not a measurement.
{"formula": "Tl2AgMnBr6", "space_group": "C2/m", "property": "Bader charges", "method": {"name": "r²SCAN+U+rVV10 (U = 1.7 eV on Mn), with Bader's analysis of the density", "program": "our DFT code", "known_error": "In our tests on over 100 crystals, our DFT code's and VASP's mean charges of an element differed by 0.01 e in the median, and by about 0.3 e at most, in perchlorates, where our DFT code's match a calculation with all the electrons."}, "notes": ["A Bader charge is not an oxidation state: in a salt it's usually smaller, and in an alloy it also counts how the atoms share the space.", "Our own script averages the atoms' charges, and gives any maximum of the density on a bond between two like atoms of a non-metal or metalloid to those atoms.", "Electrons between the atoms, as in an electride, count as an atom's unless the density has a maximum there.", "The values leave out spin–orbit coupling.", "The remaining notes are on the crystal's structure and ground state.", "r²SCAN+U+rVV10 can choose the wrong magnetic order, or give one to a crystal that really has none."], "caution": "The crystal's structure or ground state is in some doubt; see the notes after the results.", "values": {"mean_charges_e": {"Tl": 0.74, "Ag": 0.63, "Mn": 1.38, "Br": -0.58}, "mean_basin_volumes_Å3": {"Tl": 32.1, "Ag": 17.6, "Mn": 11.2, "Br": 32.8}}, "structure": {"cell": {"a": 12.706, "b": 7.374, "c": 7.601, "beta": 125.64}, "sites": [["Tl", "4i", 0.2482, 0, 0.7397], ["Ag", "2a", 0, 0, 0], ["Mn", "2d", 0, 0.5, 0.5], ["Br", "4i", 0.253, 0, 0.1823], ["Br", "8j", 0.0382, 0.2551, 0.2988]], "relaxed_in": "r²SCAN+U+rVV10 (U = 1.7 eV on Mn)", "starting_structure": "a calculated one from the Open Quantum Materials Database"}, "ground_state": {"method": "r²SCAN+U+rVV10", "program": "our DFT code", "energy_above_hull_meV_per_atom": 33, "magnetic_order": "ferromagnetic"}, "notes_on_the_results": {"notes": ["The remaining notes are on the crystal's structure and ground state.", "The crystal comes out as a metal with its U, which suits insulators: a U favours moments, and an order of charges or orbitals that would open a gap can be missed."]}, "run_times": {"this_property": ["Our DFT code, r²SCAN+U+rVV10 single point with Bader charges (10 atoms, 300 k-points, spin-polarised): 57 s on 16 vCPUs (Intel Xeon)."]}}